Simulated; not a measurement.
{"formula": "CuPuBr6", "space_group": "C2/m", "property": "refractive index and optical absorption", "method": {"name": "r²SCAN+rVV10 by independent particles, moved to HSE06's gap, without excitons, local fields, phonons or spin–orbit coupling", "program": "dft", "known_error": "We have no test on magnets, and in our tests on 54 other crystals with direct gaps over 1.2 eV, it missed the refractive index measured below the gap by 3% on average."}, "notes": ["Spin–orbit coupling, which is left out, splits a partly filled f shell, and may change the gap and this spectrum markedly.", "The onsets share the error of HSE06's gap. We have no test on such magnets, and in our tests on four magnetic dioxides of actinides HSE06 missed the measured gap by 0.3 eV on average.", "Coordinates of k are in the reciprocal axes of the conventional cell.", "The remaining notes are on the crystal's structure and ground state.", "r²SCAN binds monovalent Cu in halides too weakly against divalent Cu and the metal, by 0.3 to 0.5 eV for each Cu atom in our tests against measurement. So it makes the real CuCl, CuBr and CuI unstable, and halides with less Cu too stable.", "A partly filled 5f shell has several states in r²SCAN, and a calculation can end in one that is up to 0.1 eV per atom above the lowest, with another gap and another ranking of the magnetic orders.", "r²SCAN puts the filled 5f levels of plutonium too high and the empty ones too low, so the real gap may be much wider than r²SCAN's, as it was by 1.5 to 2 eV in our tests of three dioxides.", "With spin–orbit coupling a gap in r²SCAN+rVV10 is usually too narrow, so it needn't be nearer the real one than the gap without.", "r²SCAN+rVV10 can choose the wrong magnetic order, or give one to a crystal that really has none."], "caution": "Some of these results are doubtful; see the notes after them.", "values": {"refractive_index_at_long_wavelengths": 2.22, "electronic_permittivity": 4.91, "refractive_index_at_589_nm": 2.75, "refractive_index_at_589_nm_by_polarisation": {"along b": 2.41, "at 56° from c": 2.63, "at 34° from a": 3.17}, "birefringence_at_long_wavelengths": 0.178, "birefringence_at_589_nm": 0.764, "abbe_number": null, "onset_of_direct_absorption_at_1_per_μm_eV": 2.07, "onset_above_band_gap_eV": 0.32, "onset_of_direct_absorption_at_10_per_μm_eV": 2.19, "direct_absorption_at_589_nm_per_μm": 1.2, "efficiency_of_an_ideal_solar_cell_0.5_μm_thick_by_direct_absorption_percent": 19.1}, "structure": {"cell": {"a": 6.832, "b": 11.173, "c": 6.823, "beta": 111.24}, "sites": [["Cu", "2a", 0, 0, 0], ["Pu", "2d", 0, 0.5, 0.5], ["Br", "4i", 0.2665, 0, 0.7431], ["Br", "8j", 0.2142, 0.1594, 0.2249]], "relaxed_in": "r²SCAN+rVV10", "starting_structure": "a calculated one from the Alexandria database"}, "ground_state": {"method": "r²SCAN+rVV10", "program": "dft", "energy_above_hull_meV_per_atom": 41, "magnetic_order": "ferrimagnetic"}, "notes_on_the_results": {"notes": ["Every transition is moved up by 1.20 eV, which makes the least direct gap 1.88 eV, as in HSE06. The band gap in HSE06 is 1.76 eV, and without a phonon or the flip of a spin nothing is absorbed between the two.", "The transition across r²SCAN+rVV10's least direct gap, at a point near k = (0, 0.58, 0.5), is forbidden or nearly so: its Kane energy 2|p|²/m is under 0.01 eV. No transition at that point up to 3.0 eV higher has a mean Kane energy of 1 eV.", "Some polarisation reaches 1 per μm at 1.94 eV, and at 2.14 eV all of them do, a spread of 0.20 eV. The first polarisation lies along b and the last along b, 0° apart. In between, the strongest absorption falls back to 1.3 per μm, at 2.09 eV.", "Up to 9 eV, the mean ε₂, smoothed by 0.1 eV, has 6 peaks, of which the lowest in energy and the most prominent are 4.3 at 2.8 eV, 2.9 at 4.1 eV, 2.8 at 5.3 eV and 3.8 at 7.6 eV.", "Light of 589 nm lies above the direct gap, so the index there is the real part of a complex one, which we haven't tested and which can change fast with the wavelength. The mean index rises by 0.1091 from 656 to 486 nm, for an Abbe number of 16.2, which doesn't count, since the crystal absorbs at or near those wavelengths.", "Sunlight (AM1.5G) offers 20.9 mA/cm² above the band gap of 1.76 eV, of which a film 500 nm thick on a mirror, with no reflection at its front, absorbs 14.4 by direct transitions. With only the radiative loss of a perfect absorber with that gap, a film's efficiency would be 19.1%. That is as uncertain as the absorption near the edge.", "The shift exceeds the gap that it corrects, so the strength of the absorption near the edge is uncertain. Where that absorption is strong, the index is uncertain too, even at long wavelengths. In a magnet one shift for all transitions is crude, and those within an ion's own shell, which colour many such crystals, are missing. Local fields would lower the index and the absorption most for light polarised perpendicular to its layers. In our tests on four layered semiconductors, that index less the one within the layers was 0.2 to 0.6 too high, so a large birefringence may be half the real one, and a small one many times too small or of the wrong sign. With Pu, spin–orbit coupling could lower the edge by anything from almost nothing to about 1.2 eV, and no value from this spectrum is corrected for that. If p, d or f levels of Pu form a band edge, spin–orbit coupling mixes them, which can brighten a weak or forbidden transition, though not one that parity forbids, and can shrink the spread between polarisations. r²SCAN+rVV10 misplaces the f levels of Pu, so the transitions from or to them are unreliable.", "The remaining notes are on the crystal's structure and ground state.", "The ground state's moments on plutonium are the spins alone, without the orbital moments that spin–orbit coupling brings. The real moments on plutonium, and their order, may be quite different, or they may vanish."]}, "run_times": {"this_property": ["HSE06 single point with band energies, 2 runs (8 atoms, 30 k-points, bands at 9 k-points, spin-polarised): 6.2 to 7.2 min each on 16 vCPUs (Intel Xeon).", "PBEsol+U single point, 2 runs (8 atoms, 18 k-points, spin-polarised): 17 to 23 s each on 4 vCPUs (Intel Xeon).", "PBEsol+U search for the lowest filling of the orbitals (8 atoms, 18 k-points, spin-polarised, light settings): 44 s on 4 vCPUs (Intel Xeon).", "r²SCAN+rVV10 single point with independent-particle optics, 2 runs (8 atoms, 180 k-points, spin-polarised): 54 s (1 k-point for the optics, 26 empty bands) and 5.2 min (55 empty bands, k·p interpolation between the k-points) on 16 vCPUs (Intel Xeon).", "Together these used 5.3 vCPU-hours."]}}